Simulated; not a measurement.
{"material": "P6₃/mmc Sm(0001) on Imm2 Cu₂SnTe₃(101)", "family": "joints between two conductors", "design": {"substrate": "Cu2SnTe3", "film": "Sm", "fit": 1}, "method": "One abrupt interface between two stoichiometric slabs in vacuum, at 0 K, with the film strained to the substrate. Indices are on the axes of each space group's standard setting. Each crystal was relaxed beforehand in r²SCAN+rVV10 in VASP. The learned potential PET-MAD ranked its faces and endings, and with D3 chose the arrangement, and but for magnetic metals and some other magnets set the film's thinning and inner displacements and each slab's far face, which DFT holds as they are. r²SCAN+rVV10 in our DFT code (PAW, 480 eV, dipole correction) relaxed up to 6 Å on each side of the interface, and the same atoms of each slab alone, for up to three pairs of endings. The values are those of the pair with the highest work of separation less the cost of its two cuts, which is the potential's less what the bare slabs gain in DFT.", "check_against_measurements": {"summary": "The works were compared with published values for 30 pairs. The 6 pairs of solid elements, whose values rest on estimated surface energies, were 0.27 J/m² off (root mean square), but the 24 of a metal on a carbide, nitride or boride, mostly measured as liquid drops and then raised by 28% (the median by which the solid metals' calculated surface energies exceed their liquids' measured surface tensions), were 1.3 J/m² too high on average, and their differences hardly beat predicting none (1.15 against 1.26 J/m²). The work functions of 41 faces, nearly all of elements, were 0.31 eV off, and 0.11 eV too low on average. Works between other compounds, and the distance, are unchecked. About a fifth of the library was added after this comparison: most of its magnets, ordered alloys and semimetals, every crystal of over 24 atoms, and those with Pr, Nd or a noble gas.", "properties": {"work of separation": {"bar": "missed, with an error in a change of 1.18 J/m², against a bar of 0.45 and 1.44 for predicting no change", "least_change_taken_as_resolved": "1.45 J/m²"}, "contact potential": {"bar": "missed, with an error in a change of 0.41 eV, against a bar of 0.30 and 0.82 for predicting no change", "least_change_taken_as_resolved": "0.45 eV"}}}, "known_limit": "Where our DFT code holds a lanthanide's 4f shell in the core, it uses pslibrary's PAW files with an added f projector. That projector was set by agreement with VASP, so a repeat in VASP isn't wholly independent.", "warnings": ["The 4f electrons of Sm are held in the core, as for a trivalent atom, by pslibrary's PAW files with an added f projector that was set by agreement with VASP.", "Nothing tests how far the two crystals would react in time, or whether this interface could be grown. Other faces, endings or oxygen contents can give very different values."], "caution": "Some of these results are doubtful; see the notes after them.", "substrate": {"formula": "Cu2SnTe3", "space_group": "Imm2", "lattice_lengths_A": [4.349, 12.919, 6.039], "face": "(101)", "cells_in_the_ending": 1, "outer_planes_before_relaxing": "Cu₂Sn, Te₃ at 0.9 Å", "on_the_relaxed_bare_face": "each element's outermost atom lies at a depth of 0.0 Å for Sn, 1.3 Å for Cu and 1.3 Å for Te", "bare_work_function_eV": 4.43}, "film": {"formula": "Sm", "space_group": "P6_3/mmc", "lattice_lengths_A": [3.631, 3.631, 11.685], "face": "(0001)", "cells_in_the_ending": 1, "outer_planes_before_relaxing": "Sm, Sm at 2.9 Å", "note": "The lattice lengths are the unstrained crystal's, and the bare levels the strained film's.", "bare_work_function_eV": 3.3}, "fit": "4 cells of Sm(0001) on 1 of Cu₂SnTe₃(101), with [2-1-10] along [10-1], in 48.1 Å² and 40 atoms; the film is strained by +2.7% and +2.5% in the plane and −1.5% along its normal", "values": {"work_of_separation_J_per_m2": 2.4, "shortest_distance_across_A": 2.83, "contact_potential_eV": -1.13}, "standard_errors": {}, "definitions": {"work_of_separation_J_per_m2": "The energy to part the interface into two relaxed slabs, with the film still strained.", "shortest_distance_across_A": "The shortest distance between an atom of the substrate and one of the film.", "contact_potential_eV": "The film's work function less the substrate's, on the bare faces that join."}, "search": ["the learned potential PET-MAD, with D3's dispersion, relaxed 32 placings, and has a work of separation of 2.21 J/m² for this one", "Cu₂SnTe₃ ends, before relaxing and in one cell of its face, in Cu₂Sn, Te₃ at 0.9 Å", "Sm ends, before relaxing and in one cell of its face, in Sm, Sm at 2.9 Å", "the potential has no spin, and was given Y in place of Sm"], "other_endings": [], "bonding": "shortest distance across 2.83 Å (Sm–Cu, the film's atom first); contacts within 1.17 times their covalent radii and 0.7 Å of both atoms' shortest: Sm–Cu 10.4 per nm² at 2.83–3.43 Å, Sm–Te 20.8 per nm² at 3.05–3.53 Å, Sm–Sn 6.2 per nm² at 3.19–3.21 Å", "structure": {"cell_A": [[7.442, 0.0, 0.0], [-3.721, 6.46, 0.0], [0.0, 0.0, 35.84]], "symbols": "Te Te Te Sn Cu Cu Te Te Te Sn Cu Cu Te Te Te Sn Cu Cu Te Te Te Sn Cu Cu Sm Sm Sm Sm Sm Sm Sm Sm Sm Sm Sm Sm Sm Sm Sm Sm", "substrate_atoms": 24, "positions_from_the_learned_potential_A": [[3.77, 2.29, 7.1], [0.05, 4.16, 7.1], [3.51, 6.46, 7.11], [-1.28, 6.46, 7.88], [2.45, 4.3, 8.01], [6.17, 2.16, 8.02], [-1.17, 2.32, 10.59], [2.55, 4.14, 10.58], [2.29, 0.0, 10.78], [1.31, 6.46, 11.46], [4.9, 4.26, 11.55], [1.18, 2.2, 11.55], [1.37, 2.33, 14.1], [-2.36, 4.13, 14.1], [4.87, 0.05, 14.4], [-3.49, 6.45, 15.11], [0.01, 4.28, 15.0], [3.7, 2.26, 15.13], [3.18, 3.1, 17.69], [-0.55, 4.01, 17.6], [1.61, 6.28, 18.07], [-2.92, 6.12, 17.88], [0.96, 2.12, 18.48], [5.44, 2.2, 18.32], [3.24, 3.08, 28.74], [1.38, 4.16, 25.99], [1.41, 2.03, 23.09], [1.39, 4.21, 20.28], [-0.49, 3.08, 28.74], [-2.34, 4.16, 25.99], [5.05, 2.01, 23.09], [-2.35, 4.14, 20.29], [1.37, 6.31, 28.74], [3.24, 0.93, 25.99], [-0.49, 5.27, 23.05], [3.18, 0.98, 20.01], [-2.35, 6.31, 28.74], [-0.48, 0.93, 25.99], [3.24, 5.21, 23.16], [6.95, 0.85, 20.51]], "relaxed_positions_A": [[3.77, 2.29, 7.1], [0.05, 4.16, 7.1], [3.51, 6.46, 7.11], [-1.28, 6.46, 7.88], [2.45, 4.3, 8.01], [6.17, 2.16, 8.02], [-1.17, 2.32, 10.59], [2.55, 4.14, 10.58], [2.29, 0.0, 10.78], [1.31, 6.46, 11.46], [4.9, 4.26, 11.55], [1.18, 2.2, 11.55], [1.37, 2.33, 14.1], [-2.36, 4.13, 14.1], [4.89, 0.02, 14.4], [-3.49, 6.45, 15.23], [0.01, 4.26, 15.04], [3.7, 2.21, 15.09], [2.99, 2.96, 17.61], [-0.26, 4.69, 17.63], [1.88, 7.37, 18.26], [-2.99, 6.04, 18.07], [0.52, 2.25, 18.6], [5.47, 3.12, 16.58], [3.35, 2.95, 28.84], [1.49, 4.04, 26.09], [1.51, 2.03, 23.27], [1.7, 4.36, 20.08], [-0.38, 2.95, 28.84], [-2.23, 4.04, 26.09], [5.08, 1.86, 23.23], [-2.05, 3.64, 19.97], [1.49, 6.18, 28.84], [3.35, 0.81, 26.09], [-0.44, 5.15, 23.03], [3.04, 0.82, 19.91], [-2.24, 6.18, 28.84], [-0.37, 0.81, 26.09], [3.39, 5.03, 23.29], [7.21, 0.75, 20.88]], "largest_force_eV_per_A": 0.032}, "notes_on_the_results": {"warnings": ["Cu₂SnTe₃ has few states at its Fermi level, which its faces, strain or doping can therefore move, and it's calculated without spin–orbit coupling.", "The joined cell has rearranged, moving an atom of Cu in Cu₂SnTe₃ by 2.9 Å, and another search could end elsewhere.", "In the joined cell, through much of the slab of Cu₂SnTe₃, some distances between neighbours have changed by about 1.4 Å beyond any strain, so it may no longer have the structure that is named."]}, "run_times": ["structure search with the learned potential PET-MAD and D3 (40 atoms): 116 s on 16 vCPUs (Intel Xeon).", "r²SCAN+rVV10 relaxation of a slab in our DFT code, 2 runs (24 to 40 atoms): 45 to 438 s each on 16 vCPUs (AMD EPYC).", "r²SCAN+rVV10 single point of a slab in our DFT code, 2 runs (24 to 40 atoms): 129 to 331 s each on 16 vCPUs (AMD EPYC).", "r²SCAN+rVV10 relaxation of a slab in our DFT code (16 atoms): 111 s on 16 vCPUs (AMD EPYC).", "r²SCAN+rVV10 single point of a slab in our DFT code (16 atoms): 151 s on 16 vCPUs (AMD EPYC)."]}